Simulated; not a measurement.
{"formula": "KYbW2O8", "space_group": "C2/c", "property": "relaxed structure and ground state", "method": {"name": "r²SCAN+D3", "program": "dft", "in_general": "The crystal is relaxed with density functional theory in a plane-wave PAW code, using r²SCAN+D3, with spin. That is r²SCAN, a meta-GGA functional, with the D3(BJ) correction for dispersion forces. DFT starts from a learned potential's guess (PET-MAD or PET-OMat) where that lies near the starting structure, and from the starting structure too where the guess goes far. A few collinear magnetic orders are tried wherever a moment survives, and the relaxation keeps the starting symmetry unless such an order lowers it. All this is at 0 K, for perfectly ordered crystals, without zero-point energy, spin–orbit coupling or a Hubbard U. D3 adds an attraction between pairs of atoms, whose strength goes by their elements and their numbers of neighbours. It is used with Becke–Johnson damping and without its three-body term. D4 has one, but its pair terms differ too, since they depend on charges and have other fitted numbers. In the binding between layers, chains or molecules, that difference outweighed the triples in about half of 38 crystals that we compared. For some elements the pairs' strength can change abruptly with the number of neighbours, which put steps of up to 75 meV per atom in the energies of their measured crystals as we scaled the cells. Such steps turned up with Cr, Mn, Fe, Co, Ni, Ge, Mo, Tc, Ru, Pd, In, Sn, W, Re, Tl and Pb, though seldom with some of them.", "caveats": ["r²SCAN binds trivalent Yb too weakly, by about 0.6 eV for each Yb atom beyond its usual error, and divalent YbCl₂ by 0.4, in our tests against measurement. It also puts Yb's filled 4f levels too high, which narrows the gap of a compound of divalent Yb or closes it."]}, "notes": ["r²SCAN binds trivalent Yb too weakly, by about 0.6 eV for each Yb atom beyond its usual error, and divalent YbCl₂ by 0.4, in our tests against measurement. It also puts Yb's filled 4f levels too high, which narrows the gap of a compound of divalent Yb or closes it.", "The dispersion term of r²SCAN+D3 can change abruptly with an atom's number of neighbours. As we scaled measured crystals' cells, this put steps of up to 8 meV per atom in the energies of some with W. We didn't check this crystal or its elements' references for such a step. One could make its cell and energy wrong."], "structure": {"cell": {"a": 10.575, "b": 10.23, "c": 7.464, "beta": 130.68}, "sites": [["K", "4e", 0, 0.2008, 0.25], ["Yb", "4e", 0, 0.7725, 0.25], ["W", "8f", 0.1982, 0.4998, 0.7351], ["O", "8f", 0.0228, 0.3905, 0.9684], ["O", "8f", 0.1234, 0.0824, 0.6873], ["O", "8f", 0.1921, 0.4238, 0.4448], ["O", "8f", 0.2225, 0.1592, 0.1238]], "relaxed_in": "r²SCAN+D3", "starting_structure": "a calculated one from the Materials Project", "before_relaxation": {"space_group": "C2/c", "cell": {"a": 11.215, "b": 10.847, "c": 7.488, "beta": 131.01}, "sites": [["K", "4e", 0, 0.2136, 0.25], ["Yb", "4e", 0, 0.7749, 0.25], ["W", "8f", 0.1947, 0.4967, 0.7015], ["O", "8f", 0.01, 0.3902, 0.961], ["O", "8f", 0.1493, 0.1068, 0.7021], ["O", "8f", 0.1848, 0.4412, 0.4371], ["O", "8f", 0.1944, 0.1422, 0.1247]]}}, "values": {"volume_Å3_per_atom": 12.76, "density_g_per_cm3": 7.68, "formation_energy_eV_per_atom": -2.697, "band_gap_eV": 0.99, "least_direct_gap_eV": 0.99, "magnetic_order": "antiferromagnetic", "net_spin_moment_μB_per_formula_unit": 0.0, "largest_atomic_spin_moment_μB": 0.96}, "notes_on_the_results": {"notes": ["Relaxed KYbW₂O₈: space group C2/c, 24 atoms in the primitive cell, 12.76 Å³ per atom, 7.68 g/cm³", "Neighbours: K has 12 O at 2.76 to 3.33 Å [2 more O at 3.82 Å]. Yb has 8 O (6 at 2.22 to 2.29 and 2 at 2.69 Å). W has 6 O at 1.78 to 2.26 Å [WO₆ octahedron, uneven bonds, angles 73 to 104°]. O1 has 2 W at 1.96 and 2.10 Å, 1 Yb at 2.23 Å and 1 K at 2.98 Å. O2 has 1 W at 1.78 Å, 1 Yb at 2.22 Å and 2 K at 2.88 and 3.33 Å. O3 has 2 W at 1.79 and 2.26 Å (134° apart) and 2 K at 2.76 and 2.78 Å. O4 has 1 W at 1.82 Å, 2 Yb at 2.29 and 2.69 Å and 1 K at 3.08 Å. The shortest W–W distance is 3.27 Å, Yb–W 3.53 Å, K–W 3.63 Å and K–Yb 3.74 Å.", "DFT ends in this structure both from the starting structure and from a learned potential's guess.", "Formation energy: −2.697 eV per atom, from bcc K (space group Im-3m), fcc Yb (space group Fm-3m), bcc W (space group Im-3m) and O₂ molecules.", "Magnetism: antiferromagnetic, with no net moment. Spins are parallel out to 4.05 Å, and opposed in half of the Yb–Yb pairs at 5.97 Å and in half at 6.71 Å. The spins form alternating (1 1 −1) layers, 6.0 Å apart. The moments within atomic spheres, whose radii are about 0.4 of each atom's shortest bond and so grow with it, are Yb ±0.96 μB.", "This is the lowest state found from 11 collinear starts. On the structure relaxed from parallel spins, rougher runs with fewer k-points give the states these energies in meV per Yb, by the share of Yb–Yb pairs that are opposed: this order (none at 4.05 Å and half at 5.97 Å), −8.4; all at 4.05 Å and none at 5.97 Å, −8.4; half at 4.05 Å and none at 5.97 Å, −8.3; all at 4.05 Å and half at 5.97 Å, −8.3; parallel, 0. With the full k-points, and relaxed only where that promised a gain, this state lies 6.2 meV per Yb below parallel spins. Relaxing this order promised next to no gain, so its structure is the one to which the parallel start relaxed. The list leaves out further states, from −8.2 up.", "Band gap (r²SCAN+D3): 0.99 eV, direct. That is in the zone of the magnetic cell, which is twice as large as the crystal's primitive cell and folds its bands."]}, "run_times": {"this_calculation": ["The learned potential PET-MAD, first guess at the structure, which DFT may not use (24 atoms): 14 s on 4 vCPUs (AMD EPYC).", "r²SCAN+D3 single point, 3 runs (24 atoms): from 15 s (45 k-points, light settings) to 3.9 min (3×3×3 k-mesh, spin-polarised) on 4 vCPUs (AMD EPYC), summing to 5.6 min.", "r²SCAN+D3 single point, 16 runs (spin-polarised): from 32 s to 7.1 min (both of those: 48 atoms, 24 k-points, light settings) on 16 vCPUs, summing to 35 min.", "r²SCAN+D3 single point (48 atoms, 64 k-points, spin-polarised): 8.7 min on 32 vCPUs (AMD EPYC).", "r²SCAN+D3 relaxation, 5 runs (24 atoms, spin-polarised): from 38 s (3×3×3 k-mesh, 2 steps) to 6.8 min (128 k-points, 6 steps) on 16 vCPUs, summing to 18 min.", "r²SCAN+D3 relaxation (48 atoms, 32 k-points, spin-polarised, 2 steps): 8.0 min on 32 vCPUs (Intel Xeon).", "r²SCAN+D3 relaxation, with its SCF unconverged (48 atoms, 32 k-points, spin-polarised): 2.9 min on 16 vCPUs (AMD EPYC).", "r²SCAN+D3 single point, with its SCF unconverged (48 atoms, 64 k-points, spin-polarised): 5.3 min on 16 vCPUs (AMD EPYC).", "r²SCAN+D3 single point with band energies, with its SCF unconverged, 2 runs (48 atoms, 64 k-points, spin-polarised): 5.2 min (bands at 143 k-points) and 12 min (bands at 39 k-points) on 16 vCPUs.", "r²SCAN+D3 single point with band energies, 2 runs (48 atoms, 64 k-points, spin-polarised): 5.1 min (bands at 39 k-points) and 14 min (bands at 143 k-points) on 16 vCPUs (AMD EPYC).", "s-dftd3, D3 dispersion energies at several volumes (24 atoms): 1 s on 4 vCPUs (AMD EPYC).", "Together these used 35 vCPU-hours."]}}